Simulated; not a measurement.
{"formula": "Ba3V2O8", "space_group": "R-3m", "property": "a first look at the phonon spectrum and its stability", "method": {"name": "harmonic phonons in a learned potential, starting from the crystal as relaxed in r²SCAN", "program": "the learned potential PET-OMat", "settings": {"potential": "PET-OMat"}, "run_in": "PET-OMat", "by_quantity": ["highest phonon at Γ without LO–TO splitting: PET-OMat, harmonic, on a structure that the potential relaxed and DFT didn't"], "in_general": "The potential, and not DFT, relaxes the crystal. Force constants come from moving each atom in a supercell. A potential has no electric fields or spins, so the LO–TO splitting is missing. In PET-MAD, 14 of 217 non-magnetic crystals known at room temperature have imaginary modes, and nine in ten of the stable ones' entropies lie within 8% of measured ones (CRC Handbook; Robie and Hemingway, 1995). The potential gives the forces, and no DFT is run. Our own scripts relax the crystal, and find the force constants and frequencies at the calculated wavevectors. phonopy interpolates, and the scripts sum over its modes."}, "notes": ["Dispersion: every mode's frequency in cm⁻¹ along three lines from Γ, in the reciprocal axes of the conventional cell, up to the wave that doubles the primitive cell. A point with * is interpolated."], "caution": "Some of these results are doubtful; see the notes after them.", "values": {"has_no_imaginary_phonon_by_a_learned_potential": false, "lowest_optical_phonon_at_Γ_(negative_if_imaginary)_by_a_learned_potential_in_cm⁻¹": 20, "highest_phonon_at_Γ_without_the_LO_shift_by_a_learned_potential_in_cm⁻¹": 837, "lowest_phonon_among_the_waves_that_double_the_cell_(negative_if_imaginary)_by_a_learned_potential_in_cm⁻¹": -23, "most_imaginary_phonon_(negative_or_0_if_there_is_none)_by_a_learned_potential_in_cm⁻¹": -23, "top_of_the_phonon_spectrum_by_a_learned_potential_in_cm⁻¹": 913, "mean_phonon_frequency_by_a_learned_potential_in_cm⁻¹": null, "ratio_of_the_lowest_phonon_gap's_upper_edge_to_its_lower_(1_if_there_is_no_gap)_by_a_learned_potential": null, "zero-point_energy_by_a_learned_potential_in_meV_per_atom": null, "vibrational_entropy_at_298_K_by_a_learned_potential_in_J/(K·mol_of_atoms)": null, "harmonic_heat_capacity_at_298_K_by_a_learned_potential_in_J/(K·mol_of_atoms)": null}, "structure": {"cell": {"a": 5.79, "c": 21.344}, "sites": [["Ba", "3a", 0, 0, 0], ["Ba", "6c", 0, 0, 0.2051], ["V", "6c", 0, 0, 0.4072], ["O", "6c", 0, 0, 0.3276], ["O", "18h", 0.161, 0.839, 0.5657]], "relaxed_in": "r²SCAN", "starting_structure": "a measured one from the Crystallography Open Database"}, "notes_on_the_results": {"notes": ["Harmonic phonons in the learned potential PET-OMat, which learned PBE, from moving each atom in a supercell at least 11 Å across. The potential itself relaxed the crystal, to 16.71 Å³ per atom, and every value here is for that structure, which DFT didn't relax. The potential has no electric fields, so a polar insulator's LO–TO splitting is missing, and the top of its spectrum may be too low. PET-OMat learned the oxides and fluorides of V with a Hubbard U.", "Stability: there are imaginary modes at 1 of the 4 wavevectors that were calculated. The lowest mode is 23i cm⁻¹ at q = (0, 0, 3/2). It has 53% of its kinetic energy on Ba and 44% on O, and moves the atoms mostly perpendicular to c. O moves furthest. So in this potential the crystal would distort at 0 K. A potential can invent such a mode, and only DFT can settle it. Here q is in the reciprocal axes of the conventional cell.", "At Γ the optical modes are at 20 (×2), 66, 85 (×2), 90, 94 (×2), 102, 116 (×2), 129, 151, 155 (×2), 156 (×2), 173, 307 (×2), 325 (×2), 336 (×2), 352, 359 (×2), 398, 765 (×2), 769 (×2), 788, 811, 823 and 837 cm⁻¹. The whole spectrum's top is 913 cm⁻¹.", "On the zone's boundary, where a wave doubles the cell, the lowest mode at each point is 23i cm⁻¹ at q = (0, 0, 3/2), 22 cm⁻¹ at q = (0, 1/2, 1) and 22 cm⁻¹ at q = (1/2, 0, 1/2).", "The following don't count as values, since they need every mode to be real. With every imaginary mode, which is 0.2% of all, taken as a real one of the same size, the sums over the zone give a mean frequency of 311 cm⁻¹, a zero-point energy of 57.9 meV per atom, and at 298 K an entropy of 28.0 and a heat capacity of 19.9 J/(K·mol of atoms). The lowest gap in the spectrum runs from 204 to 293 cm⁻¹.", "Along (ζ, 0, 0), ζ = 0: 0 (×3), 20 (×2), 66, 85 (×2), 90, 94 (×2), 102, 116 (×2), 129, 151, 155 (×2), 156 (×2), 173, 307 (×2), 325 (×2), 336 (×2), 352, 359 (×2), 398, 765 (×2), 769 (×2), 788, 811, 823, 837; ζ = 3/4*: 7, 48, 52, 55, 60, 83, 90, 90, 98, 100, 100, 121, 126, 128, 131, 149, 156, 162, 162, 179, 189, 304, 308, 324, 329, 333, 343, 352, 359, 372, 384, 761, 771, 771, 784, 807, 816, 824, 881; ζ = 1*: 17i (×2), 38 (×2), 64, 68 (×2), 78, 91, 95 (×2), 105, 117 (×2), 127, 150 (×2), 157 (×2), 175, 194, 309 (×2), 329 (×2), 336 (×2), 357 (×2), 375, 392, 762 (×2), 772 (×2), 802, 807, 826, 898; ζ = 3/2: 22, 50, 56, 61, 71, 73, 80, 97, 106, 117, 119, 120, 122, 138, 147, 150, 166, 168, 174, 180, 204, 298, 314, 321, 327, 329, 338, 349, 352, 363, 385, 763, 767, 783, 789, 808, 817, 841, 854.", "Along (ζ, ζ, 0), ζ = 0: as above; ζ = 1/3*: 35, 40, 56, 72 (×2), 82, 89, 100, 108, 111, 118, 122, 129, 141, 147, 159, 166, 168, 172, 185, 188, 297, 313, 323, 330, 331, 340, 344, 351, 368, 382, 763, 765, 791, 791, 807, 824, 833, 849; ζ = 1/2: 22, 50, 56, 61, 71, 73, 80, 97, 106, 117, 119, 120, 122, 138, 147, 150, 166, 168, 174, 180, 204, 298, 314, 321, 327, 329, 338, 349, 352, 363, 385, 763, 767, 783, 789, 808, 817, 841, 854.", "Along (0, 0, ζ), ζ = 0: as above; ζ = 3/4*: 6i (×2), 29 (×2), 62, 65, 74 (×2), 91, 94 (×2), 102, 117 (×2), 129, 151 (×2), 157 (×2), 174, 183, 308 (×2), 328 (×2), 335 (×2), 358 (×2), 367, 393, 763 (×2), 772 (×2), 799, 805, 823, 881; ζ = 3/2: 23i (×2), 50 (×2), 57 (×2), 64, 91, 93, 95 (×2), 109, 117 (×2), 122, 148 (×2), 157 (×2), 175, 204, 310 (×2), 330 (×2), 337 (×2), 356 (×2), 385, 389, 761 (×2), 773 (×2), 804, 808, 831, 913."], "on_the_method": {"caveats": ["Stability: there are imaginary modes at 1 of the 4 wavevectors that were calculated.", "The following don't count as values, since they need every mode to be real. With every imaginary mode, which is 0.2% of all, taken as a real one of the same size, the sums over the zone give a mean frequency of 311 cm⁻¹, a zero-point energy of 57.9 meV per atom, and at 298 K an entropy of 28.0 and a heat capacity of 19.9 J/(K·mol of atoms)."]}}, "run_times": {"this_calculation": ["The learned potential PET-OMat, relaxation, and finite-displacement phonons in a supercell (104 atoms, 78 displacements): 30 s on 4 vCPUs (AMD EPYC).", "phonopy, phonon spectrum and thermal properties from given force constants (13 atoms): 2 s on 4 vCPUs (AMD EPYC).", "phonopy, phonon dispersion from given force constants (13 atoms): 1 s on 4 vCPUs (AMD EPYC).", "Together these used 2.2 vCPU-minutes."]}}